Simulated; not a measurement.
{"formula": "HTeO3", "space_group": "Pna2_1", "property": "point defect", "of": {"defect": "O vacancy", "site": ["O", "4a", 0.1484, 0.838, 0.2204]}, "method": {"name": "DD-RSH-CAM supercell at one k-point, with the atoms held where r²SCAN+rVV10 left them after a search in PBEsol, and corrected for its size", "program": "VASP 6.6.1, with our DFT code for the band gap and the permittivities, and pydefect 0.10.1 for the correction", "known_error": "Seven anion vacancies' levels were 0.2 eV from measured ones on average."}, "notes": ["VASP then ran DD-RSH-CAM on seven of the defect's structures and on the perfect cell, with the atoms held. Those are the states that were stable in r²SCAN or might become so, and the hybrid hasn't tested any other charge. The valence-band top is the perfect cell's highest level, moved by r²SCAN's step from its k-point to the true top, and the gap of 5.3 eV is DD-RSH-CAM's by our DFT code. These values leave out spin–orbit coupling, which hardly changes the ground state's gap. DD-RSH-CAM's share of exact exchange falls from 100% at short range to 26% at long range, which is the inverse of the crystal's electronic permittivity, and is half way between at 0.4 Å.", "The remaining notes are on the crystal's structure and ground state.", "The gap in r²SCAN+rVV10 is typically 20 to 30% too narrow, by our tests."], "caution": "Some of these results are doubtful; see the notes after them.", "structure": {"cell": {"a": 12.017, "b": 8.018, "c": 4.726}, "sites": [["H", "4a", 0.2224, 0.1145, 0], ["H", "4a", 0.2495, 0.385, 0.1966], ["Te", "4a", 0.0603, 0.6404, 0.0437], ["Te", "4a", 0.1104, 0.0343, 0.4099], ["O", "4a", 0.0152, 0.9073, 0.6687], ["O", "4a", 0.0492, 0.546, 0.4057], ["O", "4a", 0.0762, 0.2349, 0.6123], ["O", "4a", 0.1484, 0.838, 0.2204], ["O", "4a", 0.209, 0.1693, 0.1837], ["O", "4a", 0.2323, 0.0048, 0.6764]], "relaxed_in": "r²SCAN+rVV10", "starting_structure": "a calculated one from the Materials Project"}, "values": {"host_band_gap_eV": 5.32, "stable_charges": null, "transition_levels": [{"charges": "+2/+1", "above_valence_band_eV": 1.39, "below_conduction_band_eV": 3.93}, {"charges": "+1/0", "above_valence_band_eV": 1.46, "below_conduction_band_eV": 3.86}, {"charges": "0/-2", "above_valence_band_eV": null, "below_conduction_band_eV": null}, {"charges": "-2/-4", "above_valence_band_eV": null, "below_conduction_band_eV": null}]}, "ground_state": {"method": "r²SCAN+rVV10", "program": "our DFT code", "energy_above_hull_meV_per_atom": 0, "magnetic_order": "none"}, "notes_on_the_results": {"notes": ["Charges from +2 to −4 were calculated, in a supercell of 80 atoms whose images lie 9.3 Å apart. There, at one mean-value k-point, away from Γ, VASP relaxed 23 defect structures with PBEsol, and then, with r²SCAN+rVV10, the best at each charge that the defect held. A relaxation stops, often at its first step in the second functional, once it is predicted to gain under 4 meV more in the first or 8 meV in the second, and that gain is counted. One that runs out of steps may have up to 50 meV left. The size correction (after Kumagai and Oba) uses a static permittivity of 9.2 to 14.8 by axis. Of three sites it is on the one that is lowest at a charge of 0, by 1.54 and 2.14 eV in PBEsol. Its other charges were started only there, and on another site its levels may differ. Of the six sites that O has, only three were calculated.", "The study in r²SCAN has these doubts. At a charge of −2, but for the move of the conduction-band bottom to HSE06's, electrons are bound hardly more deeply than in the perfect crystal, if at all, and may lie on the host. So that charge isn't counted. At a charge of −4, but for the move of the conduction-band bottom to HSE06's, electrons are bound hardly more deeply than in the perfect crystal, if at all, and may lie on the host. So that charge isn't counted. Whether a charge more negative than 0 is stable isn't known, since that turns on an energy that this method can't give. The hybrid ran only on its structures, so a level beside a charge of −2 and −4 isn't settled here either.", "As the Fermi level rises through the gap, the defect's charge seems to go from +2 to +1, then 0, then −2, then −4. (+2/+1) lies 1.39 eV above the valence-band top and 3.93 eV below the conduction-band bottom. (+1/0) lies 1.46 eV above the valence-band top and 3.86 eV below the conduction-band bottom. (0/−2) isn't settled, and came out 3.90 eV above the valence-band top and 1.42 eV below the conduction-band bottom. It takes more than one electron at once (negative U), and there the charge −1 lies 0.67 eV higher. (−2/−4) isn't settled, and came out 4.02 eV above the valence-band top and 1.30 eV below the conduction-band bottom. It takes more than one electron at once (negative U), and there the charge −3 lies 0.64 eV higher.", "Counting from the valence-band top, the study from r²SCAN+rVV10's energies, in HSE06's gap of 4.0 eV, has (+2/+1) at 0.61 eV; (+1/0) at 0.62 eV; (0/−2) at 2.88 eV; (−2/−4) at 3.04 eV. That puts (+2/+1) 3.35 eV, (+1/0) 3.34 eV, (0/−2) 1.09 eV and (−2/−4) 0.92 eV below HSE06's conduction-band bottom. Not all of that study's levels are settled.", "At a charge of 0, its 2 nearest Te (at first 1.87 to 2.08 Å away) move by up to 0.2 Å outwards and 0.2 Å inwards. At a charge of +1, with one unpaired electron and 79% of the atoms' spin on one Te and three O, its 2 nearest Te (at first 1.87 to 2.08 Å away) move about 0.1 Å outwards. At a charge of −2, its 2 nearest Te (at first 1.87 to 2.08 Å away) move by up to 0.2 Å outwards and 0.2 Å inwards. At a charge of +2, its 2 nearest Te (at first 1.87 to 2.08 Å away) move about 0.25 Å outwards. At a charge of −4, its 2 nearest Te (at first 1.87 to 2.08 Å away) move by up to 0.2 Å outwards.", "At a charge of 0, DD-RSH-CAM leaves a force of 1.7 eV/Å, net of any in the perfect cell, on an atom, so that state might gain up to some tenths of an eV by relaxing.", "The charge +1 is stable by only 0.04 eV, which is within this method's error, so it may not be stable at all. In our tests on nine oxides of Zn, Cd or main-group metals, DD-RSH-CAM's gap was always wider than the measured one, by 0.7 eV on average. So this gap may be too wide, and levels may lie nearer one edge or both than is given.", "The remaining notes are on the crystal's structure and ground state.", "Only estimates put some other structures of this formula higher, so one may still be lower. They rest partly on a stored DFT result in our DFT code's r²SCAN+D4, shifted by a fit to the scale of our DFT code's r²SCAN+rVV10, and partly on a structure that a learned potential relaxed, and DFT didn't."]}, "run_times": {"this_property": ["Our DFT code, r²SCAN DFPT permittivity and Born charges with their ground state (40 atoms, 24 k-points, further k-points of its own for the field's response): 45 s on 16 vCPUs (Intel Xeon).", "Our DFT code, RPA@r²SCAN dielectric matrix at one q-point with its ground state (40 atoms, 2 k-points, 1,900 empty bands, 150 eV screening cutoff): 2.0 min on 16 vCPUs (Intel Xeon).", "Our DFT code, DD-RSH-CAM single point (40 atoms, 18 k-points): 5.6 min on 16 vCPUs (Intel Xeon).", "Our DFT code, DD-RSH-CAM's screened stand-in single point with band energies (40 atoms, 18 k-points, bands at 1 k-point): 3.9 min on 16 vCPUs (Intel Xeon).", "Our DFT code, r²SCAN single point (40 atoms, 24 k-points): 26 s on 4 vCPUs (AMD EPYC).", "Our DFT code, r²SCAN single point (40 atoms, 96 k-points): 20 s on 16 vCPUs (AMD EPYC).", "Our DFT code, r²SCAN single point with band energies, 4 runs (40 atoms): from 10 s (24 k-points, bands at 7 k-points) to 26 s (24 k-points, bands at 44 k-points) on 16 vCPUs, summing to 62 s.", "Our DFT code, HSE06 single point with band energies (40 atoms, 18 k-points, bands at 2 k-points): 4.5 min on 16 vCPUs (Intel Xeon).", "Our DFT code, r²SCAN DFPT Γ-point phonons, permittivity and Born charges with their ground state (40 atoms, 24 k-points, further k-points of its own for the field's response): 4.7 min on 16 vCPUs (Intel Xeon).", "pydefect, finite-size charge corrections, 30 runs: 2 to 5 s each on 4 vCPUs (AMD EPYC), summing to 79 s.", "Its runs, timed or not, include those on the perfect crystal, and the semilocal search for the defect's structures."]}}